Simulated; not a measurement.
{"material": "amorphous SiO₂/largely crystalline HfO₂ with an oxide layer of 50% Ac and 50% Hg", "family": "dipole layers between amorphous silica and largely crystalline hafnia", "design": {"dopant": "Hg", "codopant": "Ac", "share": 50}, "added_cations_1e14_per_cm2": {"Ac": 3.63, "Hg": 3.63}, "method": "Learned potentials made this structure. NEP89 quenched the two films, and PET-MAD relaxed them, and then, with every mass set to 25 u, melted the middle of the stack at 5000 K, held it at 3200 K for 4.5 ps, cooled it to 1400 K in 9 ps and then to 100 K, and relaxed it. r²SCAN at 500 eV (PAW, Γ point, dipole correction) then relaxed it for up to 12 steps, towards 0.12 eV/Å. Atoms tagged 0 stayed where the potentials put them, and those tagged 2 moved as one body. The undoped stacks' and crystalline oxides' values were calculated beforehand in the DFT code, with the same PAW files. A threshold shift is the vacuum step of a blank, which is the same stack with a layer of HfO₂, less this stack's.", "check_against_measurements": "This method missed its check: for six elements, differences between mean shifts were 0.32 V off, where 0.25 was allowed and predicting no change gives 0.44. That supports a large change's direction, and not its size. The other quantities are unchecked. No measured shift was compared for Ac. No measured shift was compared for Hg.", "limits": "There is no silicon channel, gate metal or fixed charge, and the layer was put at the interface by hand. The potentials have no explicit long-range electrostatics. PET-MAD's energies favour large dipoles more than r²SCAN's do, so it probably exaggerates differences between layers. The slab's free faces can set its gap. The melt's height is fixed by an assumed volume for each oxide, which the added thickness mostly repeats.", "note": "This is one small glass. Its step scatters from glass to glass by 0.6 to 1.2 V, depending on the layer, so only the mean of many is a prediction. A state's shares are as the DFT code divides it among the atoms, and another division would give other shares.", "zero_of_the_shifts": "The blank only adds HfO₂ to HfO₂, which should shift nothing, yet its vacuum step lies 0.26 ± 0.05 V from that of the stack with no layer, for an unknown cause. So the zero of these shifts is unsure by about that much, and those from the blank were mostly more negative than the measured ones.", "r2SCAN": {"vacuum_step_hafnia_less_silica_eV": -1.661, "slab_gap_eV": 3.476, "highest_filled_state_shares": {"O": 0.74, "Si": 0.04, "Hf": 0.0, "Ac": 0.0, "Hg": 0.22}, "lowest_empty_state_shares": {"O": 0.55, "Si": 0.03, "Hf": 0.02, "Ac": 0.03, "Hg": 0.37}, "threshold_shift_V": -0.193, "largest_force_left_eV_per_angstrom": 0.083, "dopants": {"Ac": {"effective_coordination_number": 5.9, "oxygen_bond_angstrom": 2.545, "share_of_its_oxygens_on_Si": 0.39, "share_of_its_oxygens_on_Hf": 0.61}, "Hg": {"effective_coordination_number": 2.35, "oxygen_bond_angstrom": 2.062, "share_of_its_oxygens_on_Si": 0.67, "share_of_its_oxygens_on_Hf": 0.11}}, "Si_O_Si_bridges": 42, "oxygens_on_one_Si": 12, "O_O_bonds": 0}, "structure_from_the_learned_potentials": {"cell_angstrom": [10.5, 10.5, 30.0], "elements": "O O O O O O O O O O Si O O Si O Si O Si Si Si O O Si O Si Si O O O O O O O O O Si Si Si Si O O O O Si Si Si Si O O O O O O Si O Si Si Si O Si Si O O O Si O O O O O O O Hf O O Hf O O O Hf Hf O Hf O Hf Hf Hf Hf O Hf O O Hf O O O Hf Hf Hf O O O O O O O O O O O O Hf Hf O Hf Hf O O O Hf O O Hf O O O O O Hf O O O O O O Hf O O Hf O O O O Hf O Ac Ac Hg Hg O O Ac O O O O O Hg O O Hg Ac", "tags": "000000101001100110010111001110000001011111110011010100101011101010111111111211222211112211212122112222211112221211221211111121212122122122112222111111111111111111", "positions_angstrom": [[5.554, 1.892, 6.448], [6.562, 4.452, 5.94], [10.26, 9.547, 7.886], [0.335, 1.472, 9.004], [4.855, 10.169, 7.813], [3.696, 0.195, 5.472], [8.758, 1.921, 12.194], [0.95, 10.071, 5.559], [0.9, 5.452, 10.624], [6.982, 8.707, 7.914], [5.445, 3.518, 6.742], [5.15, 5.748, 12.814], [4.86, 9.855, 12.478], [2.313, 3.588, 6.376], [0.058, 5.784, 8.151], [3.405, 7.001, 9.493], [4.338, 2.572, 14.779], [0.138, 5.9, 6.537], [1.889, 1.726, 8.608], [3.764, 6.59, 12.637], [4.656, 7.613, 8.718], [2.9, 5.529, 8.928], [1.663, 4.733, 11.889], [6.254, 5.633, 10.338], [2.177, 0.62, 5.932], [10.296, 10.442, 9.214], [7.806, 5.546, 12.561], [2.153, 9.434, 12.454], [7.926, 3.648, 9.756], [8.821, 9.131, 5.855], [3.919, 3.954, 6.284], [5.776, 3.847, 8.332], [0.394, 7.495, 6.187], [2.238, 0.575, 7.54], [6.264, 9.827, 5.672], [6.154, 9.317, 11.676], [7.304, 8.705, 6.3], [3.528, 9.413, 13.276], [1.314, 6.028, 9.161], [0.144, 7.73, 12.06], [8.902, 0.121, 10.053], [5.078, 2.367, 11.036], [3.697, 7.082, 11.096], [3.484, 2.346, 11.195], [7.601, 5.665, 6.382], [6.919, 4.729, 9.136], [8.787, 0.424, 11.656], [6.49, 7.757, 11.895], [7.612, 5.646, 8.005], [2.825, 3.828, 11.263], [9.173, 5.46, 5.936], [10.078, 10.267, 12.465], [2.057, 3.175, 7.924], [10.387, 9.056, 6.343], [0.797, 9.719, 10.267], [5.102, 0.3, 6.328], [2.984, 7.856, 17.108], [5.566, 8.991, 8.678], [3.004, 1.67, 12.613], [0.688, 9.227, 11.799], [6.49, 6.12, 11.874], [7.103, 7.134, 5.845], [1.748, 8.815, 16.824], [1.957, 2.213, 5.51], [3.189, 1.573, 14.221], [1.336, 4.87, 6.026], [5.839, 9.566, 10.133], [4.429, 8.695, 16.968], [3.402, 10.46, 14.523], [1.867, 7.584, 9.263], [2.824, 1.594, 9.922], [7.428, 10.176, 12.172], [5.447, 10.239, 17.833], [6.824, 0.99, 18.936], [1.641, 4.654, 20.25], [1.314, 7.166, 22.996], [8.302, 6.589, 20.708], [8.418, 1.478, 20.912], [8.313, 5.8, 24.471], [10.064, 4.501, 24.1], [4.816, 1.917, 22.999], [4.816, 5.798, 24.468], [6.21, 5.458, 20.393], [10.012, 6.576, 18.646], [8.254, 2.51, 19.061], [3.027, 6.272, 20.32], [6.562, 9.75, 24.098], [6.566, 4.504, 24.099], [0.174, 4.389, 16.012], [8.172, 7.583, 18.78], [6.562, 8.277, 22.706], [9.966, 1.205, 18.747], [1.313, 1.915, 23.0], [1.437, 1.768, 20.83], [1.312, 8.606, 24.521], [8.311, 0.548, 24.475], [6.21, 2.879, 15.917], [10.374, 0.261, 20.404], [10.061, 9.752, 24.099], [3.064, 3.027, 22.714], [10.064, 3.027, 22.712], [8.31, 8.607, 24.518], [4.817, 3.357, 24.525], [5.893, 1.004, 16.427], [7.067, 8.942, 17.765], [4.808, 6.979, 20.96], [7.336, 3.034, 14.321], [4.81, 0.548, 24.47], [10.064, 8.277, 22.709], [3.063, 8.278, 22.708], [9.648, 4.068, 19.176], [8.313, 7.165, 22.993], [2.888, 3.085, 19.944], [1.216, 7.046, 20.927], [4.812, 7.166, 22.994], [3.065, 4.501, 24.101], [6.498, 6.493, 18.757], [1.314, 5.796, 24.469], [3.601, 0.447, 18.489], [7.045, 10.396, 20.554], [7.993, 3.346, 17.112], [8.684, 9.333, 20.102], [10.299, 5.636, 20.4], [2.45, 5.692, 12.974], [8.314, 3.358, 24.525], [7.062, 3.768, 19.957], [10.061, 5.748, 22.513], [9.818, 0.697, 15.802], [8.314, 1.915, 23.0], [4.287, 4.616, 20.005], [1.313, 3.355, 24.528], [3.056, 0.499, 22.514], [4.33, 1.78, 20.799], [3.064, 5.75, 22.514], [10.059, 0.499, 22.515], [3.398, 10.486, 20.415], [4.813, 8.606, 24.522], [6.561, 0.5, 22.514], [9.377, 4.956, 17.335], [5.231, 9.64, 20.09], [1.31, 0.547, 24.473], [6.565, 5.749, 22.511], [6.566, 3.028, 22.711], [3.062, 9.753, 24.099], [7.52, 8.142, 14.65], [1.386, 0.576, 17.188], [2.772, 4.304, 16.08], [8.994, 7.578, 13.259], [9.298, 4.123, 11.158], [1.839, 2.03, 15.016], [3.821, 7.851, 13.668], [9.836, 2.602, 14.345], [5.27, 4.536, 16.37], [2.531, 2.956, 18.045], [8.261, 6.501, 16.875], [2.986, 7.174, 18.598], [3.254, 6.602, 16.11], [6.317, 2.742, 12.553], [1.519, 9.806, 19.939], [0.455, 3.996, 12.644], [8.577, 9.705, 15.391], [5.961, 6.88, 16.139]]}, "structure_after_r2SCAN": {"cell_angstrom": [10.5, 10.5, 30.0], "elements": "O O O O O O O O O O Si O O Si O Si O Si Si Si O O Si O Si Si O O O O O O O O O Si Si Si Si O O O O Si Si Si Si O O O O O O Si O Si Si Si O Si Si O O O Si O O O O O O O Hf O O Hf O O O Hf Hf O Hf O Hf Hf Hf Hf O Hf O O Hf O O O Hf Hf Hf O O O O O O O O O O O O Hf Hf O Hf Hf O O O Hf O O Hf O O O O O Hf O O O O O O Hf O O Hf O O O O Hf O Ac Ac Hg Hg O O Ac O O O O O Hg O O Hg Ac", "tags": "000000101001100110010111001110000001011111110011010100101011101010111111111211222211112211212122112222211112221211221211111121212122122122112222111111111111111111", "positions_angstrom": [[5.554, 1.892, 6.448], [6.562, 4.452, 5.94], [10.26, 9.547, 7.886], [0.335, 1.472, 9.004], [4.855, 10.169, 7.813], [3.696, 0.195, 5.472], [8.581, 1.86, 12.146], [0.95, 10.071, 5.559], [0.86, 5.448, 10.61], [6.982, 8.707, 7.914], [5.445, 3.518, 6.742], [5.059, 5.619, 12.769], [4.803, 9.758, 12.488], [2.313, 3.588, 6.376], [0.058, 5.784, 8.151], [3.399, 6.992, 9.485], [4.22, 2.334, 14.849], [0.138, 5.9, 6.537], [1.889, 1.726, 8.608], [3.69, 6.492, 12.609], [4.656, 7.613, 8.718], [2.886, 5.519, 8.937], [1.543, 4.685, 11.883], [6.223, 5.608, 10.32], [2.177, 0.62, 5.932], [10.296, 10.442, 9.214], [7.707, 5.43, 12.583], [2.08, 9.288, 12.458], [7.942, 3.649, 9.711], [8.821, 9.131, 5.855], [3.919, 3.954, 6.284], [5.776, 3.847, 8.332], [0.394, 7.495, 6.187], [2.238, 0.575, 7.54], [6.264, 9.827, 5.672], [6.104, 9.223, 11.689], [7.304, 8.705, 6.3], [3.466, 9.273, 13.268], [1.303, 6.03, 9.17], [-0.041, 7.74, 11.975], [8.883, 0.082, 10.033], [4.999, 2.379, 11.123], [3.674, 7.053, 11.088], [3.406, 2.28, 11.24], [7.601, 5.665, 6.382], [6.919, 4.729, 9.136], [8.714, 0.365, 11.632], [6.411, 7.664, 11.915], [7.612, 5.646, 8.005], [2.679, 3.724, 11.298], [9.173, 5.46, 5.936], [10.053, 10.31, 12.457], [2.057, 3.175, 7.924], [10.387, 9.056, 6.343], [0.785, 9.716, 10.272], [5.102, 0.3, 6.328], [2.798, 7.388, 17.153], [5.566, 8.991, 8.678], [2.921, 1.538, 12.627], [0.609, 9.204, 11.793], [6.418, 6.029, 11.88], [7.103, 7.134, 5.845], [1.574, 8.38, 16.937], [1.957, 2.213, 5.51], [3.064, 1.386, 14.24], [1.336, 4.87, 6.026], [5.827, 9.531, 10.146], [4.233, 8.238, 17.165], [3.296, 10.278, 14.537], [1.863, 7.586, 9.254], [2.816, 1.55, 9.919], [7.417, 10.03, 12.173], [5.251, 9.827, 17.929], [6.631, 0.53, 19.027], [1.447, 4.095, 20.377], [1.112, 6.594, 23.078], [8.104, 6.069, 20.813], [8.229, 0.956, 20.999], [8.112, 5.228, 24.554], [9.862, 3.929, 24.183], [4.614, 1.345, 23.081], [4.614, 5.225, 24.55], [6.018, 4.942, 20.456], [9.809, 6.071, 18.756], [8.101, 2.012, 19.131], [2.821, 5.713, 20.354], [6.36, 9.178, 24.18], [6.365, 3.932, 24.181], [-0.017, 4.021, 16.107], [7.96, 7.098, 18.857], [6.361, 7.705, 22.788], [9.781, 0.665, 18.834], [1.111, 1.343, 23.082], [1.263, 1.196, 20.925], [1.111, 8.034, 24.603], [8.11, -0.024, 24.557], [6.042, 2.514, 16.022], [10.181, -0.297, 20.478], [9.86, 9.179, 24.181], [2.863, 2.454, 22.796], [9.862, 2.455, 22.795], [8.109, 8.034, 24.6], [4.616, 2.785, 24.607], [5.645, 0.636, 16.54], [6.871, 8.507, 17.885], [4.572, 6.44, 21.033], [7.218, 2.755, 14.46], [4.609, -0.024, 24.553], [9.862, 7.705, 22.791], [2.862, 7.706, 22.791], [9.506, 3.548, 19.244], [8.111, 6.593, 23.076], [2.701, 2.544, 20.044], [1.032, 6.489, 21.008], [4.611, 6.593, 23.076], [2.863, 3.929, 24.183], [6.3, 6.018, 18.852], [1.113, 5.224, 24.551], [3.399, 0.018, 18.612], [6.844, 9.901, 20.616], [7.8, 2.885, 17.24], [8.483, 8.824, 20.205], [10.094, 5.103, 20.478], [2.344, 5.654, 12.928], [8.113, 2.786, 24.607], [6.936, 3.284, 20.067], [9.859, 5.176, 22.595], [9.635, 0.456, 15.832], [8.112, 1.342, 23.083], [4.103, 4.072, 20.057], [1.111, 2.783, 24.61], [2.854, -0.073, 22.596], [4.154, 1.252, 20.93], [2.862, 5.178, 22.596], [9.858, -0.073, 22.598], [3.183, 9.966, 20.494], [4.612, 8.033, 24.604], [6.359, -0.073, 22.596], [9.169, 4.5, 17.424], [5.024, 9.15, 20.179], [1.109, -0.026, 24.555], [6.364, 5.177, 22.593], [6.365, 2.456, 22.794], [2.86, 9.18, 24.181], [7.448, 7.84, 14.715], [1.218, 0.189, 17.202], [2.622, 3.968, 16.3], [8.92, 7.48, 13.28], [9.23, 4.026, 11.177], [1.705, 1.805, 15.031], [3.781, 7.726, 13.668], [9.754, 2.337, 14.317], [5.15, 4.164, 16.552], [2.291, 2.448, 18.158], [8.067, 6.062, 16.972], [2.724, 6.487, 18.551], [3.126, 6.266, 16.023], [6.192, 2.633, 12.692], [1.322, 9.237, 20.052], [0.31, 3.969, 12.633], [8.422, 9.446, 15.454], [5.8, 6.526, 16.155]]}, "run_times": ["melt and quench of 2 cells with the learned potential PET-MAD, 64 runs (162 atoms): 2,187 to 12,971 s each on 4 vCPUs (AMD EPYC, Intel Xeon).", "r²SCAN relaxation, 117 runs (162 atoms): 395 to 4,771 s each on 16 vCPUs (AMD EPYC, Intel Xeon).", "HSE06 single point (162 atoms): 1,364 s on 16 vCPUs (AMD EPYC)."]}